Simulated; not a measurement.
{"formula": "Sr2Pd3ZnSi4", "space_group": "P-4m2", "property": "relaxed structure and formation energy", "method": {"name": "r²SCAN", "program": "dft", "known_error": "On alloys and other crystals with few anions or none in our tests, it missed measured formation enthalpies by 0.05 eV per atom and volumes by 1.5% on average. Its competing phases and elements may have used any of our builds. Put on one zero, their energies agreed within 0.13 meV per atom in nine of ten, but about one magnetic run in fifty ended in another state."}, "notes": ["A learned potential took the relaxation's first steps, and DFT finished it. No distortion of lower symmetry was looked for, except any that an order of spins or orbitals brings, so the crystal may be unstable against one.", "The hull is built from a list of measured and predicted phases of these elements, in the same method. Most of those were relaxed by a learned potential and then loosely by DFT, which in a few left the potential's cell as it was.", "In our tests the cohesive energies of 22 transition metals missed by 0.4 eV per atom on average, and a compound carries its elements' errors in proportion.", "The states at the Fermi level are averaged over about 0.1 eV.", "A label such as Pd1 counts that element's sites, in the structure's order.", "Our list of phases has no other structure of this formula, so none was compared."], "values": {"formation_energy_eV_per_atom": -0.637, "energy_above_hull_meV_per_atom": 36, "cohesive_energy_eV_per_atom": 4.24, "band_gap_eV": 0.0, "states_at_fermi_level_per_eV_per_atom": 0.37, "unenhanced_sommerfeld_coefficient_mJ_per_K2_per_mol_of_atoms": 0.88, "density_g_per_cm3": 6.02, "volume_Å3_per_atom": 18.55, "magnetic_order": "none", "dimensions_of_bonding": 3, "is_polar": false, "nearest_neighbours_Å": {"Pd–Si": 2.46, "Zn–Si": 2.52, "Sr–Si": 3.25}, "neighbours": {"Sr": "8 Si (4 at 3.25 and 4 at 3.32 Å), 6 Pd (4 at 3.29 and 2 at 3.33 Å) and 2 Zn at 3.33 Å [1 more Si at 3.89 Å]", "Pd1": "4 Si at 2.52 Å, 4 Zn at 3.02 Å and 4 Sr at 3.33 Å", "Pd2": "5 Si (4 at 2.46 and 1 at 2.52 Å) and 4 Sr at 3.29 Å", "Zn": "4 Si at 2.52 Å, 4 Pd at 3.02 Å and 4 Sr at 3.33 Å", "Si1 and Si2": "4 Pd at 2.46 Å, 4 Si at 3.02 Å and 4 Sr at 3.32 Å", "Si3": "3 Pd at 2.52 Å, 2 Zn at 2.52 Å and 4 Sr at 3.25 Å [1 more Sr at 3.89 Å]"}, "shortest_distances_of_other_pairs_Å": {"Pd–Pd": 3.89}, "lowest_mixture_of_other_formulas": [{"formula": "SrPd2Si2", "space_group": "I4/mmm", "share_of_atoms": 0.5, "formation_energy_eV_per_atom": -0.763, "structure_is_from": "the Materials Project"}, {"formula": "SrPdZnSi2", "space_group": "I-4m2", "share_of_atoms": 0.5, "formation_energy_eV_per_atom": -0.583, "structure_is_from": "OQMD"}], "energy_above_that_mixture_meV_per_atom": 36}, "structure": {"cell": {"a": 4.27, "c": 10.173}, "sites": [["Sr", "2g", 0, 0.5, 0.2506], ["Pd", "1a", 0, 0, 0], ["Pd", "2g", 0, 0.5, 0.6203], ["Zn", "1b", 0.5, 0.5, 0], ["Si", "1c", 0.5, 0.5, 0.5], ["Si", "1d", 0, 0, 0.5], ["Si", "2g", 0, 0.5, 0.8678]], "relaxed_in": "r²SCAN", "before_relaxation": {"source": "a calculated one from the Alexandria database", "space_group": "P-4m2", "cell": {"a": 4.28, "c": 10.293}, "sites": [["Sr", "2g", 0, 0.5, 0.2509], ["Pd", "1a", 0, 0, 0], ["Pd", "2g", 0, 0.5, 0.6217], ["Zn", "1b", 0.5, 0.5, 0], ["Si", "1c", 0.5, 0.5, 0.5], ["Si", "1d", 0, 0, 0.5], ["Si", "2g", 0, 0.5, 0.8659]]}}, "notes_on_the_results": {"notes": ["The formation energy is relative to fcc Sr (ferromagnetic in r²SCAN, unlike the real metal; the moments lower that metal by about 8 meV per Sr atom), fcc Pd (ferromagnetic in r²SCAN, unlike the real metal; the moments lower that metal by about 10 meV per Pd atom), hcp Zn and diamond Si.", "No lower state came from starting with parallel spins."]}, "run_times": {"relaxation_and_ground_state": ["The learned potential PET-MAD, first guess at the structure, which DFT may not use (10 atoms): 14 s on 4 vCPUs (AMD EPYC).", "r²SCAN single point, 5 runs (10 atoms): from 16 s (192 k-points, light settings) to 22 s (486 k-points) on 4 vCPUs, summing to 93 s.", "r²SCAN relaxation (10 atoms, 196 k-points, 4 steps): 24 s on 4 vCPUs (AMD EPYC).", "r²SCAN single point with band energies (10 atoms, 256 k-points, bands at 126 k-points): 12 s on 16 vCPUs (AMD EPYC).", "Together these used 12 vCPU-minutes."]}}